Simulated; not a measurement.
{"material": "amorphous SiO₂/largely crystalline HfO₂ with an oxide layer of 75% Sr and 25% Ba", "family": "dipole layers between amorphous silica and largely crystalline hafnia", "design": {"dopant": "Ba", "codopant": "Sr", "share": 75}, "added_cations_1e14_per_cm2": {"Ba": 1.81, "Sr": 5.44}, "method": "Learned potentials made this structure. NEP89 quenched the two films, and PET-MAD relaxed them, and then, with every mass set to 25 u, melted the middle of the stack at 5000 K, held it at 3200 K for 4.5 ps, cooled it to 1400 K in 9 ps and then to 100 K, and relaxed it. r²SCAN at 500 eV (PAW, Γ point, dipole correction) then relaxed it for up to 12 steps, towards 0.12 eV/Å. Atoms tagged 0 stayed where the potentials put them, and those tagged 2 moved as one body. The undoped stacks' and crystalline oxides' values were calculated beforehand in the DFT code, with the same PAW files. A threshold shift is the vacuum step of a blank, which is the same stack with a layer of HfO₂, less this stack's.", "check_against_measurements": "This method missed its check: for six elements, differences between mean shifts were 0.32 V off, where 0.25 was allowed and predicting no change gives 0.44. That supports a large change's direction, and not its size. The other quantities are unchecked. No measured shift was compared for Ba. Measured with Sr alone, in other stacks: the most negative of five caps of unknown dose (Kirsch et al., Applied Physics Letters, 2008), whose shifts were 0.25 to 0.6 V in size (Sivasubramani et al., VLSI Symposium 2007).", "limits": "There is no silicon channel, gate metal or fixed charge, and the layer was put at the interface by hand. The potentials have no explicit long-range electrostatics. PET-MAD's energies favour large dipoles more than r²SCAN's do, so it probably exaggerates differences between layers. The slab's free faces can set its gap. The melt's height is fixed by an assumed volume for each oxide, which the added thickness mostly repeats.", "note": "This is one small glass. Its step scatters from glass to glass by 0.6 to 1.2 V, depending on the layer, so only the mean of many is a prediction. A state's shares are as the DFT code divides it among the atoms, and another division would give other shares.", "zero_of_the_shifts": "The blank only adds HfO₂ to HfO₂, which should shift nothing, yet its vacuum step lies 0.26 ± 0.05 V from that of the stack with no layer, for an unknown cause. So the zero of these shifts is unsure by about that much, and those from the blank were mostly more negative than the measured ones.", "threshold_shift_of_all_cells_V": {"mean": -1.08, "standard_error": 0.088, "cells": 127, "mean_from_the_stack_with_no_layer": -0.823}, "r2SCAN": {"vacuum_step_hafnia_less_silica_eV": -2.172, "slab_gap_eV": 3.054, "highest_filled_state_shares": {"O": 0.93, "Si": 0.0, "Hf": 0.0, "Sr": 0.07, "Ba": 0.0}, "lowest_empty_state_shares": {"O": 0.52, "Si": 0.01, "Hf": 0.22, "Sr": 0.24, "Ba": 0.01}, "threshold_shift_V": 0.579, "largest_force_left_eV_per_angstrom": 0.422, "dopants": {"Ba": {"effective_coordination_number": 5.03, "oxygen_bond_angstrom": 2.603, "share_of_its_oxygens_on_Si": 0.7, "share_of_its_oxygens_on_Hf": 0.3}, "Sr": {"effective_coordination_number": 5.07, "oxygen_bond_angstrom": 2.517, "share_of_its_oxygens_on_Si": 0.5, "share_of_its_oxygens_on_Hf": 0.55}}, "Si_O_Si_bridges": 43, "oxygens_on_one_Si": 10, "O_O_bonds": 0}, "structure_from_the_learned_potentials": {"cell_angstrom": [10.5, 10.5, 29.0], "elements": "O O O Si O Si O Si O O O Si Si O Si O Si O O Si O O O Si Si O O O Si Si O Si O Si O Si O Si O Si O O Si O Si O O O O Si O O O O O O O O O O Si O Si O Si O O O O O Si O O O O O Hf O Hf Hf Hf Hf O O O O Hf O O Hf O O Hf O O Hf O O Hf O O O Hf O O O O Hf O Hf Hf O O O Hf O Hf O Hf O Hf O O Hf O O O O O O O O O O Hf Hf O Hf O Hf O O Hf O O O Sr Sr Ba O Sr O Ba O O Sr O Sr O Sr", "tags": "0001011001011100000101101101110001101010100110110100101011000011010100011111211122112121222222122211211121212212221112121112222121121121221221121111111111111111", "positions_angstrom": [[5.747, 2.725, 7.525], [1.735, 3.892, 5.556], [0.318, 4.396, 7.702], [6.289, 3.002, 8.998], [6.294, 5.914, 7.385], [3.478, 3.339, 10.327], [2.218, 4.043, 9.598], [0.259, 4.372, 6.075], [9.318, 0.576, 5.294], [8.452, 5.55, 12.183], [5.131, 6.697, 5.289], [9.764, 8.718, 11.022], [0.924, 4.932, 9.149], [3.593, 0.931, 13.169], [8.843, 1.992, 5.954], [10.344, 5.91, 5.672], [7.461, 5.685, 8.487], [9.013, 8.357, 5.934], [1.593, 8.544, 7.658], [6.676, 8.877, 11.048], [6.5, 4.325, 5.334], [5.653, 8.862, 9.759], [10.128, 9.981, 12.003], [5.953, 2.95, 5.936], [1.607, 8.019, 9.15], [6.518, 7.521, 12.016], [3.918, 0.04, 8.521], [9.268, 1.998, 12.455], [10.057, 5.742, 11.859], [4.285, 8.968, 8.902], [9.634, 3.344, 5.465], [9.035, 6.769, 6.136], [1.346, 0.962, 8.327], [10.205, 1.092, 11.564], [3.32, 1.683, 10.421], [6.416, 5.857, 5.755], [0.357, 8.747, 9.843], [2.049, 9.017, 6.176], [0.356, 9.225, 15.63], [10.226, 0.905, 8.357], [7.119, 6.257, 9.962], [4.352, 7.884, 7.628], [3.193, 3.701, 6.284], [1.503, 6.43, 9.032], [6.964, 5.989, 11.585], [0.735, 9.336, 5.318], [3.02, 8.45, 9.84], [4.952, 3.722, 9.787], [9.304, 1.963, 7.523], [2.874, 1.753, 12.004], [8.743, 6.346, 7.709], [9.842, 10.011, 7.631], [0.434, 5.189, 13.039], [4.4, 3.028, 5.371], [8.243, 8.825, 10.516], [3.531, 5.275, 6.765], [6.768, 1.726, 9.745], [3.228, 3.392, 12.01], [7.236, 1.981, 5.619], [2.794, 10.474, 6.283], [9.833, 9.723, 6.031], [7.792, 6.409, 5.181], [0.431, 0.237, 16.167], [9.366, 0.794, 16.13], [3.943, 6.858, 6.391], [9.936, 1.101, 9.956], [7.516, 4.09, 8.804], [10.339, 5.045, 10.37], [2.828, 7.73, 5.578], [3.059, 2.506, 7.406], [2.815, 0.906, 7.636], [6.392, 10.074, 12.045], [9.108, 0.23, 19.502], [3.818, 2.739, 18.171], [6.355, 1.687, 14.722], [5.781, 0.197, 19.737], [0.403, 5.604, 23.389], [3.93, 5.291, 18.064], [9.121, 3.784, 18.12], [0.387, 1.357, 19.635], [2.154, 8.268, 22.284], [7.402, 5.605, 23.389], [0.918, 7.82, 18.011], [7.351, 2.424, 18.155], [7.404, 6.857, 21.805], [1.536, 1.103, 15.399], [9.152, 8.268, 22.287], [5.608, 2.733, 20.119], [7.401, 4.133, 22.001], [5.65, 3.017, 22.291], [0.402, 9.383, 22.001], [9.151, 4.457, 23.816], [7.404, 0.352, 23.395], [7.4, 1.606, 21.813], [6.696, 10.387, 17.009], [0.402, 0.352, 23.395], [5.657, 9.705, 23.816], [2.152, 4.455, 23.819], [2.103, 4.025, 18.303], [2.142, 2.718, 20.12], [7.405, 9.386, 21.998], [5.597, 8.058, 20.131], [7.234, 6.737, 19.646], [0.419, 2.68, 18.128], [5.647, 1.649, 23.767], [3.846, 0.036, 18.055], [2.151, 6.897, 23.757], [0.527, 6.731, 19.642], [5.652, 6.9, 23.759], [3.901, 5.604, 23.387], [5.57, 4.041, 18.386], [3.899, 4.131, 21.999], [9.15, 9.704, 23.819], [9.154, 1.647, 23.767], [2.251, 9.304, 18.552], [7.02, 7.861, 18.01], [5.556, 9.283, 18.315], [2.15, 1.645, 23.77], [7.519, 1.621, 16.251], [5.65, 4.459, 23.813], [3.882, 1.409, 19.683], [2.106, 4.222, 16.341], [2.112, 0.209, 19.986], [2.15, 3.014, 22.294], [0.402, 6.856, 21.804], [3.903, 6.857, 21.804], [2.155, 9.702, 23.814], [5.592, 5.508, 19.932], [9.155, 6.898, 23.761], [9.139, 2.796, 20.1], [0.769, 0.086, 17.816], [0.402, 1.604, 21.812], [7.596, 5.066, 18.523], [3.868, 7.998, 18.097], [9.15, 3.017, 22.293], [3.908, 6.598, 19.665], [3.899, 1.606, 21.812], [5.655, 8.268, 22.285], [9.141, 7.559, 19.98], [3.904, 0.352, 23.394], [3.907, 9.384, 22.0], [2.212, 8.037, 20.188], [7.473, 1.314, 19.81], [0.402, 4.132, 22.002], [5.729, 3.792, 16.428], [10.494, 5.214, 18.435], [3.77, 2.342, 15.687], [2.641, 6.772, 16.085], [0.259, 3.201, 14.408], [8.671, 3.491, 16.153], [6.961, 4.647, 14.628], [6.082, 4.913, 12.363], [6.68, 2.13, 12.062], [2.159, 5.495, 19.805], [10.183, 7.39, 11.841], [1.739, 9.575, 13.644], [3.496, 8.413, 14.706], [9.135, 8.982, 17.586], [1.264, 1.424, 12.085], [5.332, 9.75, 14.107]]}, "structure_after_r2SCAN": {"cell_angstrom": [10.5, 10.5, 29.0], "elements": "O O O Si O Si O Si O O O Si Si O Si O Si O O Si O O O Si Si O O O Si Si O Si O Si O Si O Si O Si O O Si O Si O O O O Si O O O O O O O O O O Si O Si O Si O O O O O Si O O O O O Hf O Hf Hf Hf Hf O O O O Hf O O Hf O O Hf O O Hf O O Hf O O O Hf O O O O Hf O Hf Hf O O O Hf O Hf O Hf O Hf O O Hf O O O O O O O O O O Hf Hf O Hf O Hf O O Hf O O O Sr Sr Ba O Sr O Ba O O Sr O Sr O Sr", "tags": "0001011001011100000101101101110001101010100110110100101011000011010100011111211122112121222222122211211121212212221112121112222121121121221221121111111111111111", "positions_angstrom": [[5.747, 2.725, 7.525], [1.735, 3.892, 5.556], [0.318, 4.396, 7.702], [6.288, 3.01, 9.005], [6.294, 5.914, 7.385], [3.439, 3.38, 10.265], [2.248, 4.219, 9.59], [0.259, 4.372, 6.075], [9.318, 0.576, 5.294], [8.466, 5.658, 12.165], [5.131, 6.697, 5.289], [9.74, 8.782, 10.914], [0.88, 4.982, 9.154], [3.324, 0.627, 12.722], [8.843, 1.992, 5.954], [10.344, 5.91, 5.672], [7.461, 5.685, 8.487], [9.013, 8.357, 5.934], [1.593, 8.544, 7.658], [6.751, 8.909, 10.878], [6.5, 4.325, 5.334], [5.682, 8.849, 9.653], [9.842, 10.047, 11.949], [5.953, 2.95, 5.936], [1.613, 8.078, 9.162], [6.539, 7.607, 11.935], [3.918, 0.04, 8.521], [8.959, 2.047, 12.307], [10.061, 5.832, 11.867], [4.291, 8.972, 8.862], [9.634, 3.344, 5.465], [9.035, 6.769, 6.136], [1.346, 0.962, 8.327], [9.937, 1.14, 11.478], [3.086, 1.759, 10.158], [6.416, 5.857, 5.755], [0.494, 8.964, 9.917], [2.049, 9.017, 6.176], [0.095, 8.785, 15.033], [10.226, 0.905, 8.357], [7.089, 6.235, 9.963], [4.352, 7.884, 7.628], [3.193, 3.701, 6.284], [1.335, 6.52, 9.066], [6.963, 6.037, 11.595], [0.735, 9.336, 5.318], [3.056, 8.433, 9.835], [4.938, 3.73, 9.797], [9.304, 1.963, 7.523], [2.637, 1.675, 11.732], [8.743, 6.346, 7.709], [9.842, 10.011, 7.631], [0.385, 5.402, 13.16], [4.4, 3.028, 5.371], [8.274, 8.74, 10.272], [3.531, 5.275, 6.765], [6.727, 1.762, 9.816], [3.212, 3.254, 11.959], [7.236, 1.981, 5.619], [2.794, 10.474, 6.283], [9.833, 9.723, 6.031], [7.792, 6.409, 5.181], [0.012, -0.199, 15.557], [8.915, 0.262, 15.523], [3.943, 6.858, 6.391], [9.787, 1.096, 9.884], [7.516, 4.09, 8.804], [10.365, 5.021, 10.447], [2.828, 7.73, 5.578], [3.059, 2.506, 7.406], [2.815, 0.906, 7.636], [6.492, 10.117, 11.847], [8.694, -0.184, 18.995], [3.363, 2.29, 17.554], [5.777, 0.818, 14.567], [5.163, -0.278, 19.357], [-0.087, 5.142, 22.752], [3.474, 4.808, 17.532], [8.666, 3.362, 17.627], [-0.062, 0.924, 19.013], [1.664, 7.806, 21.647], [6.911, 5.142, 22.752], [0.409, 7.405, 17.392], [6.85, 2.153, 17.638], [6.913, 6.395, 21.168], [1.08, 0.748, 14.842], [8.662, 7.806, 21.65], [5.114, 2.274, 19.504], [6.91, 3.671, 21.364], [5.159, 2.555, 21.654], [-0.089, 8.921, 21.364], [8.66, 3.994, 23.179], [6.913, -0.11, 22.758], [6.91, 1.144, 21.176], [6.62, 10.174, 17.207], [-0.088, -0.111, 22.758], [5.166, 9.243, 23.179], [1.662, 3.992, 23.182], [1.672, 3.611, 17.706], [1.658, 2.278, 19.499], [6.914, 8.923, 21.361], [5.154, 7.612, 19.503], [6.762, 6.314, 18.978], [-0.062, 2.271, 17.498], [5.157, 1.187, 23.13], [3.442, -0.404, 17.417], [1.66, 6.435, 23.12], [0.052, 6.316, 19.018], [5.162, 6.437, 23.122], [3.41, 5.142, 22.75], [5.111, 3.587, 17.818], [3.408, 3.669, 21.362], [8.66, 9.241, 23.182], [8.663, 1.185, 23.13], [1.801, 8.848, 17.885], [6.487, 7.418, 17.294], [5.078, 8.865, 17.845], [1.659, 1.182, 23.133], [7.151, 1.191, 15.82], [5.159, 3.996, 23.176], [3.398, 0.951, 19.07], [1.689, 3.866, 15.778], [1.658, -0.248, 19.333], [1.66, 2.552, 21.657], [-0.089, 6.394, 21.167], [3.412, 6.395, 21.166], [1.664, 9.24, 23.177], [5.165, 5.075, 19.316], [8.664, 6.435, 23.124], [8.654, 2.369, 19.486], [0.306, -0.332, 17.21], [-0.088, 1.142, 21.175], [7.136, 4.751, 17.754], [3.416, 7.563, 17.528], [8.66, 2.554, 21.656], [3.423, 6.147, 19.036], [3.409, 1.143, 21.175], [5.164, 7.806, 21.648], [8.646, 7.149, 19.341], [3.414, -0.111, 22.757], [3.416, 8.922, 21.363], [1.724, 7.607, 19.548], [6.925, 0.777, 19.109], [-0.088, 3.669, 21.365], [5.28, 3.426, 15.839], [10.0, 4.821, 17.822], [3.424, 1.92, 15.101], [1.69, 6.416, 15.051], [-0.07, 3.053, 14.156], [8.199, 3.053, 15.644], [6.639, 4.932, 14.828], [6.07, 5.037, 12.46], [6.344, 2.138, 12.122], [1.664, 5.072, 19.201], [10.228, 7.471, 11.736], [1.524, 9.34, 13.101], [3.108, 7.984, 14.103], [8.68, 8.634, 17.131], [1.007, 1.555, 11.876], [4.982, 9.236, 13.462]]}, "run_times": ["melt and quench of 2 cells with the learned potential PET-MAD, 64 runs (160 atoms): 2,636 to 7,212 s each on 4 vCPUs (AMD EPYC, Intel Xeon).", "r²SCAN relaxation, 127 runs (160 atoms): 93 to 1,221 s each on 16 vCPUs (AMD EPYC, Intel Xeon).", "HSE06 single point, 4 runs (160 atoms): 686 to 1,504 s each on 16 vCPUs (AMD EPYC, Intel Xeon)."]}